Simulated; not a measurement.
{"formula": "Sr2HgP2", "space_group": "Cmc2_1", "property": "effective masses", "method": {"name": "r²SCAN+rVV10 without spin–orbit coupling or phonons, as the bare bands' conductivity masses, averaged over each edge's carriers at 300 K", "program": "The DFT code and BoltzTraP2 26.3.1", "known_error": "In our tests against HSE06 with spin–orbit coupling, r²SCAN's mean masses were 8% off for the electrons of 12 semiconductors and 13% off for the holes of nine, which were mostly too light."}, "notes": ["A carrier's mass is the harmonic mean over directions.", "The distance to the next band is the least at one k-point, among the states within 0.1 eV of the edge.", "The remaining notes are on the crystal's structure and ground state.", "Without spin–orbit coupling, a narrow gap in r²SCAN+rVV10 of a compound of Sb, Te, Hg or Tl can be too wide as well as too narrow."], "structure": {"cell": {"a": 4.327, "b": 16.539, "c": 7.426}, "sites": [["Sr", "4a", 0, 0.0344, 0], ["Sr", "4a", 0, 0.2028, 0.3446], ["Hg", "4a", 0, 0.4013, 0.1553], ["P", "4a", 0, 0.1755, 0.751], ["P", "4a", 0, 0.4366, 0.7945]], "relaxed_in": "r²SCAN+rVV10", "starting_structure": "a calculated one from the Open Quantum Materials Database"}, "values": {"electron_mass_mₑ": 0.19, "electron_masses_by_direction_mₑ": {"along b": 0.16, "along c": 0.2, "along a": 0.22}, "electron_density_of_states_mass_mₑ": 0.17, "effective_density_of_conduction_states_at_300_K_per_cm3": 1.8e+18, "conduction_bottom_at": "Γ", "distance_to_the_next_conduction_band_eV": 0.63, "hole_mass_mₑ": 0.4, "hole_masses_by_direction_mₑ": {"along a": 0.19, "along b": 0.76, "along c": 1.3}, "hole_density_of_states_mass_mₑ": 0.52, "effective_density_of_valence_states_at_300_K_per_cm3": 9.4e+18, "valence_top_at": "Γ", "distance_to_the_next_valence_band_eV": 0.16}, "ground_state": {"method": "r²SCAN+rVV10", "program": "dft", "energy_above_hull_meV_per_atom": 0, "magnetic_order": "none"}, "run_times": {"this_property": ["r²SCAN+rVV10 single point with band energies, 6 runs (10 atoms, 120 k-points): from 6 s (bands at 145 k-points) to 23 s (bands at 320 k-points) on 16 vCPUs, summing to 95 s.", "BoltzTraP2, band interpolation and Boltzmann transport (10 atoms, 6 bands, 411 irreducible k-points): 19 s on 4 vCPUs (AMD EPYC).", "Together these used 27 vCPU-minutes."]}}